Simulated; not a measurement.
{"material": "amorphous SiO₂/largely crystalline HfO₂ with an oxide layer of 75% Ce and 25% Lu", "family": "dipole layers between amorphous silica and largely crystalline hafnia", "design": {"dopant": "Lu", "codopant": "Ce", "share": 75}, "added_cations_1e14_per_cm2": {"Ce": 5.44, "Lu": 1.81}, "method": "Learned potentials made this structure. NEP89 quenched the two films, and PET-MAD relaxed them, and then, with every mass set to 25 u, melted the middle of the stack at 5000 K, held it at 3200 K for 4.5 ps, cooled it to 1400 K in 9 ps and then to 100 K, and relaxed it. r²SCAN at 500 eV (PAW, Γ point, dipole correction) then relaxed it for up to 12 steps, towards 0.12 eV/Å. Atoms tagged 0 stayed where the potentials put them, and those tagged 2 moved as one body. The undoped stacks' and crystalline oxides' values were calculated beforehand in the DFT code, with the same PAW files. A threshold shift is the vacuum step of a blank, which is the same stack with a layer of HfO₂, less this stack's.", "check_against_measurements": "This method missed its check: for six elements, differences between mean shifts were 0.32 V off, where 0.25 was allowed and predicting no change gives 0.44. That supports a large change's direction, and not its size. The other quantities are unchecked. No measured shift was compared for Ce. No measured shift was compared for Lu.", "limits": "There is no silicon channel, gate metal or fixed charge, and the layer was put at the interface by hand. The potentials have no explicit long-range electrostatics. PET-MAD's energies favour large dipoles more than r²SCAN's do, so it probably exaggerates differences between layers. The slab's free faces can set its gap. The melt's height is fixed by an assumed volume for each oxide, which the added thickness mostly repeats.", "note": "This is one small glass. Its step scatters from glass to glass by 0.6 to 1.2 V, depending on the layer, so only the mean of many is a prediction. A state's shares are as the DFT code divides it among the atoms, and another division would give other shares.", "zero_of_the_shifts": "The blank only adds HfO₂ to HfO₂, which should shift nothing, yet its vacuum step lies 0.26 ± 0.05 V from that of the stack with no layer, for an unknown cause. So the zero of these shifts is unsure by about that much, and those from the blank were mostly more negative than the measured ones.", "threshold_shift_of_all_cells_V": {"mean": -0.427, "standard_error": 0.062, "cells": 127, "mean_from_the_stack_with_no_layer": -0.159}, "r2SCAN": {"vacuum_step_hafnia_less_silica_eV": -1.419, "slab_gap_eV": 1.667, "highest_filled_state_shares": {"O": 0.92, "Si": 0.03, "Hf": 0.0, "Ce": 0.0, "Lu": 0.04}, "lowest_empty_state_shares": {"O": 0.04, "Si": 0.0, "Hf": 0.0, "Ce": 0.96, "Lu": 0.0}, "threshold_shift_V": 0.037, "largest_force_left_eV_per_angstrom": 0.255, "dopants": {"Ce": {"effective_coordination_number": 4.89, "oxygen_bond_angstrom": 2.23, "share_of_its_oxygens_on_Si": 0.36, "share_of_its_oxygens_on_Hf": 0.52}, "Lu": {"effective_coordination_number": 5.64, "oxygen_bond_angstrom": 2.218, "share_of_its_oxygens_on_Si": 0.33, "share_of_its_oxygens_on_Hf": 0.5}}, "Si_O_Si_bridges": 42, "oxygens_on_one_Si": 12, "O_O_bonds": 0}, "structure_from_the_learned_potentials": {"cell_angstrom": [10.5, 10.5, 30.0], "elements": "O O O O O O O O Si O Si O O O Si O Si O O Si O Si O O Si Si Si O O O Si O O O Si O Si O O O Si O O O O O O O O Si Si Si Si O Si O O O O Si O O Si O Si O Si O O O Si Si Hf O O Hf Hf O O O O Hf O O O O O Hf O Hf O O O O Hf O O Hf O Hf O Hf O O O O O O Hf O O O O Hf Hf Hf O Hf O O Hf O O O Hf O Hf O O O Hf Hf O O Hf O Hf O O O Hf O Hf O O O O O Ce O Lu O O Ce Lu Ce Ce O Ce O O O O O O Ce O", "tags": "00101010110110110010100000011110010101010110100010100010111100111010101121212222121221211112112121121212221122221211212211212212212211211112121111111111111111111111111", "positions_angstrom": [[5.346, 7.885, 5.794], [6.791, 5.822, 6.195], [7.512, 1.187, 10.826], [0.037, 2.566, 7.01], [5.285, 7.518, 12.222], [3.437, 4.273, 8.429], [7.849, 7.049, 11.862], [1.665, 0.792, 6.042], [3.286, 0.266, 13.472], [9.308, 3.99, 17.045], [1.586, 2.216, 6.804], [7.032, 5.096, 9.954], [0.231, 8.126, 11.453], [2.336, 8.826, 7.54], [8.444, 0.639, 9.632], [1.578, 2.954, 10.251], [7.77, 0.373, 6.643], [4.191, 5.452, 6.171], [1.123, 5.315, 16.951], [1.474, 7.513, 8.017], [5.485, 1.645, 12.22], [8.383, 5.905, 6.464], [7.542, 0.557, 8.238], [5.347, 9.317, 7.991], [9.937, 8.491, 6.254], [5.214, 8.133, 9.105], [2.143, 9.734, 6.179], [9.744, 1.657, 9.6], [1.898, 10.344, 14.154], [3.925, 4.036, 12.476], [10.252, 9.661, 11.334], [5.153, 6.782, 8.19], [8.458, 3.424, 8.33], [0.072, 2.286, 12.129], [2.932, 2.97, 9.244], [4.484, 0.339, 14.546], [5.375, 6.476, 6.593], [9.701, 10.19, 12.718], [8.534, 5.994, 8.089], [2.658, 7.317, 12.049], [9.028, 3.075, 6.832], [6.742, 9.624, 12.29], [9.241, 4.983, 10.662], [8.937, 9.77, 6.344], [5.44, 3.588, 14.914], [9.098, 7.178, 5.718], [3.725, 9.862, 5.738], [1.899, 6.135, 7.237], [9.096, 9.727, 10.134], [8.52, 4.809, 9.2], [3.891, 8.259, 11.712], [2.922, 4.879, 6.998], [5.168, 9.394, 6.362], [10.449, 7.977, 7.709], [6.846, 0.784, 12.247], [0.84, 8.941, 5.475], [6.543, 8.252, 10.005], [0.967, 0.186, 10.8], [7.506, 1.145, 13.654], [0.488, 1.747, 10.651], [6.382, 10.398, 5.929], [2.355, 1.893, 8.191], [1.331, 6.999, 11.156], [4.087, 2.519, 10.26], [2.323, 4.972, 15.84], [8.192, 1.866, 6.135], [4.215, 2.547, 11.9], [2.261, 3.598, 6.206], [1.623, 7.094, 9.56], [8.988, 4.465, 5.98], [7.758, 5.449, 11.382], [6.702, 8.161, 11.61], [3.995, 2.458, 24.1], [2.597, 3.368, 15.833], [2.706, 4.211, 24.47], [2.491, 5.783, 20.411], [1.33, 4.21, 23.0], [0.208, 9.46, 22.703], [7.987, 5.953, 22.509], [7.982, 9.455, 22.508], [2.992, 1.703, 12.667], [3.992, 9.458, 24.1], [7.879, 1.381, 16.311], [5.461, 5.959, 22.702], [5.146, 7.708, 24.521], [7.675, 10.122, 18.904], [2.734, 9.458, 22.517], [3.515, 2.184, 17.255], [7.465, 5.233, 15.392], [0.675, 7.516, 17.839], [6.628, 1.104, 20.755], [7.952, 7.707, 24.461], [9.304, 4.248, 20.071], [1.65, 7.689, 20.917], [1.329, 7.711, 23.002], [3.961, 6.266, 19.209], [2.701, 0.708, 24.471], [7.398, 8.107, 18.268], [9.198, 7.071, 18.295], [3.998, 5.958, 24.098], [1.862, 2.862, 18.541], [6.581, 4.21, 22.995], [7.506, 7.574, 20.338], [10.392, 7.711, 24.525], [5.148, 4.209, 24.522], [2.704, 7.711, 24.473], [1.488, 5.327, 14.454], [1.412, 4.072, 20.92], [9.24, 9.458, 24.092], [2.737, 5.962, 22.516], [0.21, 2.46, 22.704], [5.456, 9.46, 22.705], [3.919, 4.154, 20.5], [9.242, 2.459, 24.093], [1.297, 9.937, 16.015], [0.112, 3.883, 18.54], [5.144, 0.709, 24.524], [2.7, 2.495, 20.408], [7.95, 0.711, 24.457], [10.39, 0.709, 24.521], [2.557, 9.39, 20.219], [0.93, 7.92, 15.956], [7.953, 4.211, 24.47], [4.443, 9.574, 20.153], [6.573, 0.71, 22.992], [7.984, 2.467, 22.509], [9.09, 0.338, 17.608], [0.213, 5.961, 22.708], [10.395, 4.208, 24.523], [1.742, 0.666, 20.79], [1.327, 0.71, 23.0], [9.242, 5.957, 24.095], [0.769, 5.855, 19.284], [10.283, 0.658, 15.858], [6.576, 7.71, 22.991], [4.74, 3.859, 17.652], [5.46, 4.766, 19.268], [9.997, 3.608, 14.236], [2.468, 8.305, 18.409], [2.736, 2.456, 22.518], [7.947, 2.617, 20.3], [5.458, 2.46, 22.704], [5.648, 0.28, 19.115], [0.127, 9.517, 17.95], [5.396, 1.208, 17.151], [2.666, 0.408, 16.982], [8.043, 9.122, 16.584], [1.0, 5.508, 11.651], [6.172, 9.942, 15.593], [5.464, 8.033, 15.404], [9.556, 1.374, 13.945], [4.06, 1.622, 19.267], [3.651, 5.892, 15.877], [6.813, 3.164, 16.556], [4.372, 7.343, 17.339], [9.087, 6.321, 20.498], [1.503, 3.898, 12.859], [3.73, 9.722, 12.304], [5.589, 5.379, 14.116], [3.976, 8.35, 10.09], [7.099, 4.738, 12.644], [6.257, 6.378, 18.117], [6.908, 3.18, 18.713], [9.459, 1.936, 18.944], [5.584, 9.086, 17.826], [9.621, 5.245, 15.369], [6.751, 4.287, 20.89]]}, "structure_after_r2SCAN": {"cell_angstrom": [10.5, 10.5, 30.0], "elements": "O O O O O O O O Si O Si O O O Si O Si O O Si O Si O O Si Si Si O O O Si O O O Si O Si O O O Si O O O O O O O O Si Si Si Si O Si O O O O Si O O Si O Si O Si O O O Si Si Hf O O Hf Hf O O O O Hf O O O O O Hf O Hf O O O O Hf O O Hf O Hf O Hf O O O O O O Hf O O O O Hf Hf Hf O Hf O O Hf O O O Hf O Hf O O O Hf Hf O O Hf O Hf O O O Hf O Hf O O O O O Ce O Lu O O Ce Lu Ce Ce O Ce O O O O O O Ce O", "tags": "00101010110110110010100000011110010101010110100010100010111100111010101121212222121221211112112121121212221122221211212211212212212211211112121111111111111111111111111", "positions_angstrom": [[5.346, 7.885, 5.794], [6.791, 5.822, 6.195], [7.587, 1.26, 10.789], [0.037, 2.566, 7.01], [5.37, 7.533, 12.178], [3.437, 4.273, 8.429], [7.942, 7.153, 11.814], [1.665, 0.792, 6.042], [3.514, 0.194, 13.416], [9.688, 4.232, 17.006], [1.586, 2.216, 6.804], [7.086, 5.099, 10.046], [0.264, 8.163, 11.515], [2.336, 8.826, 7.54], [8.498, 0.649, 9.604], [1.616, 2.965, 10.282], [7.77, 0.373, 6.643], [4.191, 5.452, 6.171], [1.54, 5.436, 16.909], [1.474, 7.513, 8.017], [5.583, 1.744, 12.18], [8.383, 5.905, 6.464], [7.542, 0.557, 8.238], [5.347, 9.317, 7.991], [9.937, 8.491, 6.254], [5.214, 8.133, 9.105], [2.143, 9.734, 6.179], [9.81, 1.654, 9.57], [2.238, 10.121, 14.18], [3.825, 3.984, 12.264], [10.287, 9.697, 11.389], [5.153, 6.782, 8.19], [8.458, 3.424, 8.33], [0.102, 2.32, 12.141], [2.932, 2.97, 9.244], [4.782, 0.287, 14.419], [5.375, 6.476, 6.593], [9.766, 10.238, 12.788], [8.534, 5.994, 8.089], [2.691, 7.357, 12.066], [9.028, 3.075, 6.832], [6.802, 9.687, 12.238], [9.349, 5.054, 10.588], [8.937, 9.77, 6.344], [5.828, 3.959, 14.904], [9.098, 7.178, 5.718], [3.725, 9.862, 5.738], [1.899, 6.135, 7.237], [9.123, 9.75, 10.186], [8.52, 4.809, 9.2], [3.95, 8.233, 11.678], [2.922, 4.879, 6.998], [5.168, 9.394, 6.362], [10.449, 7.977, 7.709], [6.916, 0.844, 12.187], [0.84, 8.941, 5.475], [6.562, 8.296, 9.966], [0.998, 0.212, 10.838], [7.581, 1.167, 13.615], [0.51, 1.766, 10.671], [6.382, 10.398, 5.929], [2.355, 1.893, 8.191], [1.35, 7.029, 11.178], [4.108, 2.392, 10.178], [2.66, 5.14, 15.71], [8.192, 1.866, 6.135], [4.237, 2.496, 11.806], [2.261, 3.598, 6.206], [1.608, 7.114, 9.575], [8.988, 4.465, 5.98], [7.926, 5.519, 11.404], [6.77, 8.224, 11.553], [4.386, 2.69, 23.896], [2.976, 3.547, 15.637], [3.097, 4.443, 24.266], [2.825, 5.995, 20.244], [1.721, 4.442, 22.797], [0.598, 9.692, 22.5], [8.378, 6.185, 22.306], [8.373, 9.687, 22.305], [3.106, 1.628, 12.683], [4.383, 9.69, 23.897], [8.337, 1.533, 16.019], [5.852, 6.191, 22.499], [5.537, 7.94, 24.318], [7.99, 10.322, 18.682], [3.125, 9.69, 22.314], [3.893, 2.38, 17.055], [7.896, 5.522, 15.439], [0.936, 7.646, 17.793], [6.979, 1.287, 20.556], [8.343, 7.939, 24.258], [9.749, 4.301, 20.01], [2.072, 7.932, 20.673], [1.72, 7.943, 22.798], [4.234, 6.459, 18.992], [3.092, 0.94, 24.268], [7.709, 8.314, 18.081], [9.439, 7.201, 18.115], [4.388, 6.19, 23.894], [2.282, 3.035, 18.359], [6.972, 4.442, 22.792], [7.772, 7.819, 20.168], [10.783, 7.943, 24.322], [5.539, 4.441, 24.319], [3.095, 7.943, 24.27], [1.746, 5.481, 14.386], [1.804, 4.256, 20.698], [9.631, 9.69, 23.889], [3.128, 6.194, 22.313], [0.601, 2.692, 22.5], [5.847, 9.692, 22.502], [4.314, 4.389, 20.348], [9.633, 2.691, 23.89], [1.682, 9.964, 16.061], [0.542, 4.053, 18.427], [5.534, 0.941, 24.321], [3.122, 2.705, 20.227], [8.341, 0.943, 24.254], [10.782, 0.941, 24.318], [2.88, 9.635, 19.95], [0.994, 7.964, 15.902], [8.344, 4.443, 24.267], [4.769, 9.744, 19.866], [6.964, 0.942, 22.789], [8.375, 2.699, 22.306], [9.471, 0.532, 17.462], [0.604, 6.193, 22.505], [10.786, 4.44, 24.32], [2.127, 0.906, 20.586], [1.718, 0.942, 22.796], [9.633, 6.189, 23.892], [1.02, 6.06, 19.206], [10.752, 0.763, 15.801], [6.967, 7.942, 22.788], [5.088, 4.054, 17.481], [5.791, 4.958, 19.073], [10.281, 3.676, 14.315], [2.78, 8.568, 18.044], [3.126, 2.688, 22.314], [8.306, 2.784, 20.104], [5.849, 2.692, 22.501], [5.996, 0.487, 18.903], [0.423, 9.658, 17.965], [5.807, 1.409, 16.911], [3.034, 0.603, 16.891], [8.394, 9.304, 16.382], [1.005, 5.558, 11.713], [6.594, 10.153, 15.409], [5.962, 7.922, 15.213], [9.664, 1.463, 14.01], [4.486, 1.854, 19.076], [3.939, 6.121, 15.736], [7.207, 3.372, 16.358], [4.66, 7.553, 17.199], [9.174, 6.319, 20.241], [1.649, 3.913, 12.825], [3.908, 9.738, 12.176], [6.049, 5.914, 14.264], [3.967, 8.283, 10.067], [7.444, 4.869, 12.764], [6.566, 6.592, 17.993], [7.242, 3.357, 18.548], [9.805, 2.092, 18.765], [5.92, 9.294, 17.534], [10.039, 5.485, 15.3], [7.215, 4.591, 20.657]]}, "run_times": ["melt and quench of 2 cells with the learned potential PET-MAD, 64 runs (167 atoms): 2,022 to 11,481 s each on 4 vCPUs (AMD EPYC, Intel Xeon).", "r²SCAN relaxation, 128 runs (167 atoms): 419 to 11,751 s each on 16 vCPUs (AMD EPYC, Intel Xeon).", "HSE06 single point, 4 runs (167 atoms): 603 to 1,278 s each on 16 vCPUs (AMD EPYC, Intel Xeon)."]}